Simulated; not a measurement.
{"formula": "BiMg2O2(PO4)", "space_group": "Pnma", "property": "shifts of the vibrations at Γ with pressure", "method": {"name": "harmonic modes at Γ, from force constants by perturbation theory in r²SCAN, in cells with 2% less and more volume, with the shape and atoms relaxed", "program": "The DFT code, with our own scripts for the modes and their slopes", "known_error": "In our tests on 14 insulators without moments, half of 62 measured slopes, all under 10 cm⁻¹ per GPa, were met within 0.4, and nine in ten within 1.1."}, "notes": ["A Grüneisen parameter is −d ln ν/d ln V, and a slope is that times the frequency over the bulk modulus, both at zero pressure and 0 K.", "Under 50 cm⁻¹ neither a Grüneisen parameter nor a slope counts as a value, since a small error in the forces can change them much.", "In our tests, two codes' Grüneisen parameters differed by up to 0.15 for lines above 170 cm⁻¹, and mostly by up to 0.4 for those from 90 to 150, and none under 90 was compared. For a line near 90 cm⁻¹ that pressure softens fast, they were −5.9 and −4.4.", "Polar modes are taken at their transverse frequencies.", "The vibrations are calculated without spin–orbit coupling, which can shift them with such heavy atoms.", "The remaining notes are on the crystal's structure and ground state.", "With spin–orbit coupling a gap in r²SCAN is usually too narrow, so it needn't be nearer the real one than the gap without."], "caution": "The crystal's structure or ground state is in some doubt; see the notes after the results.", "structure": {"cell": {"a": 11.901, "b": 5.286, "c": 7.808}, "sites": [["Bi", "4c", 0.0971, 0.25, 0.0088], ["Mg", "4c", 0.4011, 0.25, 0.1906], ["Mg", "4c", 0.4058, 0.25, 0.7984], ["P", "4c", 0.1983, 0.25, 0.4823], ["O", "4c", 0.2551, 0.25, 0.3068], ["O", "4c", 0.284, 0.25, 0.6274], ["O", "8d", 0.0045, 0.5019, 0.8281], ["O", "8d", 0.1245, 0.0077, 0.4946]], "relaxed_in": "r²SCAN", "starting_structure": "a calculated one from the Materials Project"}, "values": {"highest_mode_slope_cm-1_per_GPa": 5.1, "highest_mode_gruneisen_parameter": 0.42, "least_gruneisen_parameter_of_modes_from_50_cm-1": -4.2, "modes": [{"frequency_cm-1": 43, "symmetry": "Au", "allowed_in": "neither Raman nor infrared", "gruneisen_parameter": null, "slope_cm-1_per_GPa": null, "kinetic_energy_and_motion": "Bi 86%"}, {"frequency_cm-1": 60, "symmetry": "Ag", "allowed_in": "Raman", "gruneisen_parameter": 5.2, "slope_cm-1_per_GPa": 3.3, "kinetic_energy_and_motion": "O 56%, Bi 30%"}, {"frequency_cm-1": 70, "symmetry": "B3u", "allowed_in": "infrared", "gruneisen_parameter": 1.0, "slope_cm-1_per_GPa": 0.8, "kinetic_energy_and_motion": "Bi 81%"}, {"frequency_cm-1": 73, "symmetry": "B2g", "allowed_in": "Raman", "gruneisen_parameter": 0.5, "slope_cm-1_per_GPa": 0.4, "kinetic_energy_and_motion": "Bi 59%, O 31%"}, {"frequency_cm-1": 77, "symmetry": "B1u", "allowed_in": "infrared", "gruneisen_parameter": 2.4, "slope_cm-1_per_GPa": 2.0, "kinetic_energy_and_motion": "Bi 69%, O 26%"}, {"frequency_cm-1": 79, "symmetry": "B2u", "allowed_in": "infrared", "gruneisen_parameter": 0.8, "slope_cm-1_per_GPa": 0.6, "kinetic_energy_and_motion": "O 49%, Bi 33%"}, {"frequency_cm-1": 80, "symmetry": "B3g", "allowed_in": "Raman", "gruneisen_parameter": 0.3, "slope_cm-1_per_GPa": 0.3, "kinetic_energy_and_motion": "O 57%, P 21%; shifts PO₄ groups"}, {"frequency_cm-1": 88, "symmetry": "B1u", "allowed_in": "infrared", "gruneisen_parameter": 1.3, "slope_cm-1_per_GPa": 1.2, "kinetic_energy_and_motion": "O 52%, Bi 38%"}, {"frequency_cm-1": 91, "symmetry": "Ag", "allowed_in": "Raman", "gruneisen_parameter": 0.4, "slope_cm-1_per_GPa": 0.4, "kinetic_energy_and_motion": "Bi 60%, O 22%"}, {"frequency_cm-1": 93, "symmetry": "Au", "allowed_in": "neither Raman nor infrared", "gruneisen_parameter": -4.2, "slope_cm-1_per_GPa": -4.1, "kinetic_energy_and_motion": "O 82%; turns PO₄ groups"}, {"frequency_cm-1": 103, "symmetry": "B2g", "allowed_in": "Raman", "gruneisen_parameter": 1.5, "slope_cm-1_per_GPa": 1.7, "kinetic_energy_and_motion": "O 58%, Bi 36%"}, {"frequency_cm-1": 103, "symmetry": "B1g", "allowed_in": "Raman", "gruneisen_parameter": -0.5, "slope_cm-1_per_GPa": -0.6, "kinetic_energy_and_motion": "O 56%, Bi 21%"}, {"frequency_cm-1": 107, "symmetry": "B2u", "allowed_in": "infrared", "gruneisen_parameter": -3.5, "slope_cm-1_per_GPa": -4.0, "kinetic_energy_and_motion": "O 90%; turns PO₄ groups"}, {"frequency_cm-1": 118, "symmetry": "B3u", "allowed_in": "infrared", "gruneisen_parameter": 0.8, "slope_cm-1_per_GPa": 1.0, "kinetic_energy_and_motion": "O 64%, Bi 19%"}, {"frequency_cm-1": 130, "symmetry": "B3g", "allowed_in": "Raman", "gruneisen_parameter": 0.2, "slope_cm-1_per_GPa": 0.3, "kinetic_energy_and_motion": "O 55%, Bi 33%"}, {"frequency_cm-1": 133, "symmetry": "B3u", "allowed_in": "infrared", "gruneisen_parameter": 1.4, "slope_cm-1_per_GPa": 1.9, "kinetic_energy_and_motion": "O 56%, Bi 21%"}, {"frequency_cm-1": 146, "symmetry": "Ag", "allowed_in": "Raman", "gruneisen_parameter": 0.4, "slope_cm-1_per_GPa": 0.6, "kinetic_energy_and_motion": "Bi 88%"}, {"frequency_cm-1": 149, "symmetry": "B1g", "allowed_in": "Raman", "gruneisen_parameter": 0.3, "slope_cm-1_per_GPa": 0.4, "kinetic_energy_and_motion": "Bi 70%, O 28%"}, {"frequency_cm-1": 150, "symmetry": "B2g", "allowed_in": "Raman", "gruneisen_parameter": 1.4, "slope_cm-1_per_GPa": 2.2, "kinetic_energy_and_motion": "Bi 64%, O 15%"}, {"frequency_cm-1": 157, "symmetry": "B3g", "allowed_in": "Raman", "gruneisen_parameter": 0.1, "slope_cm-1_per_GPa": 0.2, "kinetic_energy_and_motion": "O 41%, Mg 32%, Bi 27%"}, {"frequency_cm-1": 158, "symmetry": "Ag", "allowed_in": "Raman", "gruneisen_parameter": 0.4, "slope_cm-1_per_GPa": 0.7, "kinetic_energy_and_motion": "O 49%, Mg 33%"}, {"frequency_cm-1": 162, "symmetry": "B3g", "allowed_in": "Raman", "gruneisen_parameter": 0.4, "slope_cm-1_per_GPa": 0.7, "kinetic_energy_and_motion": "O 65%, Bi 26%; turns PO₄ groups"}, {"frequency_cm-1": 166, "symmetry": "B1u", "allowed_in": "infrared", "gruneisen_parameter": 0.5, "slope_cm-1_per_GPa": 0.9, "kinetic_energy_and_motion": "O 57%, P 24%, Mg 15%; shifts PO₄ groups"}, {"frequency_cm-1": 168, "symmetry": "B2g", "allowed_in": "Raman", "gruneisen_parameter": 1.6, "slope_cm-1_per_GPa": 2.8, "kinetic_energy_and_motion": "O 37%, Bi 30%, P 17%"}, {"frequency_cm-1": 171, "symmetry": "B1g", "allowed_in": "Raman", "gruneisen_parameter": -0.58, "slope_cm-1_per_GPa": -1.1, "kinetic_energy_and_motion": "O 70%, Mg 27%"}, {"frequency_cm-1": 181, "symmetry": "Au", "allowed_in": "neither Raman nor infrared", "gruneisen_parameter": 0.61, "slope_cm-1_per_GPa": 1.2, "kinetic_energy_and_motion": "O 68%, P 23%; shifts PO₄ groups"}, {"frequency_cm-1": 183, "symmetry": "B2g", "allowed_in": "Raman", "gruneisen_parameter": 0.39, "slope_cm-1_per_GPa": 0.8, "kinetic_energy_and_motion": "O 38%, Mg 33%, P 23%"}, {"frequency_cm-1": 185, "symmetry": "B1u", "allowed_in": "infrared", "gruneisen_parameter": 0.54, "slope_cm-1_per_GPa": 1.1, "kinetic_energy_and_motion": "O 48%, Mg 28%, Bi 18%"}, {"frequency_cm-1": 186, "symmetry": "Au", "allowed_in": "neither Raman nor infrared", "gruneisen_parameter": 0.7, "slope_cm-1_per_GPa": 1.4, "kinetic_energy_and_motion": "O 99%; turns PO₄ groups"}, {"frequency_cm-1": 190, "symmetry": "B1g", "allowed_in": "Raman", "gruneisen_parameter": 1.74, "slope_cm-1_per_GPa": 3.5, "kinetic_energy_and_motion": "O 77%, Mg 20%"}, {"frequency_cm-1": 202, "symmetry": "B1g", "allowed_in": "Raman", "gruneisen_parameter": 1.35, "slope_cm-1_per_GPa": 2.9, "kinetic_energy_and_motion": "O 69%, P 15%"}, {"frequency_cm-1": 210, "symmetry": "Ag", "allowed_in": "Raman", "gruneisen_parameter": 0.87, "slope_cm-1_per_GPa": 1.9, "kinetic_energy_and_motion": "O 54%, P 31%; shifts PO₄ groups"}, {"frequency_cm-1": 217, "symmetry": "B2u", "allowed_in": "infrared", "gruneisen_parameter": 1.16, "slope_cm-1_per_GPa": 2.7, "kinetic_energy_and_motion": "O 92%; turns PO₄ groups"}, {"frequency_cm-1": 229, "symmetry": "B3u", "allowed_in": "infrared", "gruneisen_parameter": 0.82, "slope_cm-1_per_GPa": 2.0, "kinetic_energy_and_motion": "O 43%, Mg 31%, P 19%"}, {"frequency_cm-1": 241, "symmetry": "Au", "allowed_in": "neither Raman nor infrared", "gruneisen_parameter": 1.3, "slope_cm-1_per_GPa": 3.3, "kinetic_energy_and_motion": "O 52%, Mg 41%"}, {"frequency_cm-1": 244, "symmetry": "Ag", "allowed_in": "Raman", "gruneisen_parameter": 0.47, "slope_cm-1_per_GPa": 1.2, "kinetic_energy_and_motion": "Mg 64%, O 34%"}, {"frequency_cm-1": 256, "symmetry": "B2u", "allowed_in": "infrared", "gruneisen_parameter": 1.21, "slope_cm-1_per_GPa": 3.3, "kinetic_energy_and_motion": "O 51%, Mg 41%"}, {"frequency_cm-1": 262, "symmetry": "B3g", "allowed_in": "Raman", "gruneisen_parameter": 1.53, "slope_cm-1_per_GPa": 4.2, "kinetic_energy_and_motion": "O 88%; turns PO₄ groups"}, {"frequency_cm-1": 279, "symmetry": "B2g", "allowed_in": "Raman", "gruneisen_parameter": 0.4, "slope_cm-1_per_GPa": 1.2, "kinetic_energy_and_motion": "Mg 86%"}, {"frequency_cm-1": 289, "symmetry": "B3u", "allowed_in": "infrared", "gruneisen_parameter": 0.47, "slope_cm-1_per_GPa": 1.4, "kinetic_energy_and_motion": "Mg 77%, O 17%"}, {"frequency_cm-1": 289, "symmetry": "B1u", "allowed_in": "infrared", "gruneisen_parameter": 0.56, "slope_cm-1_per_GPa": 1.7, "kinetic_energy_and_motion": "Mg 67%, O 27%"}, {"frequency_cm-1": 307, "symmetry": "Au", "allowed_in": "neither Raman nor infrared", "gruneisen_parameter": 0.65, "slope_cm-1_per_GPa": 2.1, "kinetic_energy_and_motion": "O 69%, Mg 30%"}, {"frequency_cm-1": 308, "symmetry": "B2u", "allowed_in": "infrared", "gruneisen_parameter": 0.67, "slope_cm-1_per_GPa": 2.2, "kinetic_energy_and_motion": "O 65%, Mg 34%"}, {"frequency_cm-1": 320, "symmetry": "B3u", "allowed_in": "infrared", "gruneisen_parameter": 0.26, "slope_cm-1_per_GPa": 0.9, "kinetic_energy_and_motion": "Mg 56%, O 38%"}, {"frequency_cm-1": 321, "symmetry": "Ag", "allowed_in": "Raman", "gruneisen_parameter": 0.79, "slope_cm-1_per_GPa": 2.7, "kinetic_energy_and_motion": "Mg 59%, O 38%"}, {"frequency_cm-1": 323, "symmetry": "Au", "allowed_in": "neither Raman nor infrared", "gruneisen_parameter": 1.48, "slope_cm-1_per_GPa": 5.0, "kinetic_energy_and_motion": "Mg 67%, O 32%"}, {"frequency_cm-1": 330, "symmetry": "B1u", "allowed_in": "infrared", "gruneisen_parameter": 0.72, "slope_cm-1_per_GPa": 2.5, "kinetic_energy_and_motion": "Mg 77%, O 18%"}, {"frequency_cm-1": 332, "symmetry": "B2u", "allowed_in": "infrared", "gruneisen_parameter": 1.06, "slope_cm-1_per_GPa": 3.7, "kinetic_energy_and_motion": "O 52%, Mg 47%"}, {"frequency_cm-1": 348, "symmetry": "B2g", "allowed_in": "Raman", "gruneisen_parameter": 1.24, "slope_cm-1_per_GPa": 4.5, "kinetic_energy_and_motion": "O 53%, Mg 34%; stretches Mg–O"}, {"frequency_cm-1": 355, "symmetry": "B1g", "allowed_in": "Raman", "gruneisen_parameter": 1.52, "slope_cm-1_per_GPa": 5.7, "kinetic_energy_and_motion": "Mg 77%, O 20%; stretches Mg–O"}, {"frequency_cm-1": 357, "symmetry": "B3g", "allowed_in": "Raman", "gruneisen_parameter": 1.48, "slope_cm-1_per_GPa": 5.6, "kinetic_energy_and_motion": "Mg 77%, O 20%; stretches Mg–O"}, {"frequency_cm-1": 361, "symmetry": "Au", "allowed_in": "neither Raman nor infrared", "gruneisen_parameter": 1.11, "slope_cm-1_per_GPa": 4.2, "kinetic_energy_and_motion": "O 95%"}, {"frequency_cm-1": 369, "symmetry": "B2u", "allowed_in": "infrared", "gruneisen_parameter": 1.51, "slope_cm-1_per_GPa": 5.9, "kinetic_energy_and_motion": "O 84%, Mg 16%"}, {"frequency_cm-1": 370, "symmetry": "B1u", "allowed_in": "infrared", "gruneisen_parameter": 0.75, "slope_cm-1_per_GPa": 2.9, "kinetic_energy_and_motion": "Mg 79%, O 20%"}, {"frequency_cm-1": 380, "symmetry": "B3u", "allowed_in": "infrared", "gruneisen_parameter": 1.03, "slope_cm-1_per_GPa": 4.1, "kinetic_energy_and_motion": "O 49%, Mg 47%; stretches Mg–O"}, {"frequency_cm-1": 382, "symmetry": "Ag", "allowed_in": "Raman", "gruneisen_parameter": 1.45, "slope_cm-1_per_GPa": 5.8, "kinetic_energy_and_motion": "Mg 57%, O 35%; stretches Mg–O"}, {"frequency_cm-1": 387, "symmetry": "B3u", "allowed_in": "infrared", "gruneisen_parameter": 0.91, "slope_cm-1_per_GPa": 3.7, "kinetic_energy_and_motion": "Mg 89%; stretches Mg–O"}, {"frequency_cm-1": 388, "symmetry": "Ag", "allowed_in": "Raman", "gruneisen_parameter": 1.12, "slope_cm-1_per_GPa": 4.6, "kinetic_energy_and_motion": "Mg 71%, O 26%"}, {"frequency_cm-1": 390, "symmetry": "B1g", "allowed_in": "Raman", "gruneisen_parameter": 1.38, "slope_cm-1_per_GPa": 5.7, "kinetic_energy_and_motion": "O 74%, Mg 26%; stretches Mg–O"}, {"frequency_cm-1": 391, "symmetry": "B3g", "allowed_in": "Raman", "gruneisen_parameter": 1.04, "slope_cm-1_per_GPa": 4.3, "kinetic_energy_and_motion": "O 78%, Mg 22%"}, {"frequency_cm-1": 391, "symmetry": "B1u", "allowed_in": "infrared", "gruneisen_parameter": 1.66, "slope_cm-1_per_GPa": 6.9, "kinetic_energy_and_motion": "Mg 66%, O 26%; stretches Mg–O"}, {"frequency_cm-1": 395, "symmetry": "B2g", "allowed_in": "Raman", "gruneisen_parameter": 0.54, "slope_cm-1_per_GPa": 2.2, "kinetic_energy_and_motion": "O 55%, Mg 42%"}, {"frequency_cm-1": 401, "symmetry": "B2g", "allowed_in": "Raman", "gruneisen_parameter": 0.89, "slope_cm-1_per_GPa": 3.8, "kinetic_energy_and_motion": "O 56%, Mg 42%"}, {"frequency_cm-1": 407, "symmetry": "B3g", "allowed_in": "Raman", "gruneisen_parameter": 1.62, "slope_cm-1_per_GPa": 7.0, "kinetic_energy_and_motion": "O 84%, Mg 16%; stretches Mg–O"}, {"frequency_cm-1": 413, "symmetry": "B2g", "allowed_in": "Raman", "gruneisen_parameter": 0.85, "slope_cm-1_per_GPa": 3.7, "kinetic_energy_and_motion": "Mg 60%, O 32%; stretches Mg–O"}, {"frequency_cm-1": 415, "symmetry": "Ag", "allowed_in": "Raman", "gruneisen_parameter": 0.93, "slope_cm-1_per_GPa": 4.1, "kinetic_energy_and_motion": "O 67%, Mg 31%"}, {"frequency_cm-1": 416, "symmetry": "B1g", "allowed_in": "Raman", "gruneisen_parameter": 1.26, "slope_cm-1_per_GPa": 5.5, "kinetic_energy_and_motion": "O 92%; stretches Mg–O"}, {"frequency_cm-1": 418, "symmetry": "B3u", "allowed_in": "infrared", "gruneisen_parameter": 1.47, "slope_cm-1_per_GPa": 6.5, "kinetic_energy_and_motion": "O 61%, Mg 38%; stretches Mg–O"}, {"frequency_cm-1": 425, "symmetry": "B1u", "allowed_in": "infrared", "gruneisen_parameter": 0.51, "slope_cm-1_per_GPa": 2.3, "kinetic_energy_and_motion": "O 83%, Mg 17%; bends PO₄ groups"}, {"frequency_cm-1": 425, "symmetry": "B2u", "allowed_in": "infrared", "gruneisen_parameter": 2.43, "slope_cm-1_per_GPa": 10.9, "kinetic_energy_and_motion": "O 74%, Mg 25%; stretches Mg–O"}, {"frequency_cm-1": 427, "symmetry": "B2g", "allowed_in": "Raman", "gruneisen_parameter": 0.89, "slope_cm-1_per_GPa": 4.0, "kinetic_energy_and_motion": "O 69%, Mg 26%"}, {"frequency_cm-1": 433, "symmetry": "Au", "allowed_in": "neither Raman nor infrared", "gruneisen_parameter": 2.52, "slope_cm-1_per_GPa": 11.5, "kinetic_energy_and_motion": "O 72%, Mg 28%; stretches Mg–O"}, {"frequency_cm-1": 442, "symmetry": "Ag", "allowed_in": "Raman", "gruneisen_parameter": 0.59, "slope_cm-1_per_GPa": 2.8, "kinetic_energy_and_motion": "O 74%, Mg 25%; bends PO₄ groups"}, {"frequency_cm-1": 451, "symmetry": "B1u", "allowed_in": "infrared", "gruneisen_parameter": 0.91, "slope_cm-1_per_GPa": 4.3, "kinetic_energy_and_motion": "O 89%"}, {"frequency_cm-1": 462, "symmetry": "B3u", "allowed_in": "infrared", "gruneisen_parameter": 0.65, "slope_cm-1_per_GPa": 3.2, "kinetic_energy_and_motion": "O 82%"}, {"frequency_cm-1": 467, "symmetry": "B1g", "allowed_in": "Raman", "gruneisen_parameter": 1.19, "slope_cm-1_per_GPa": 5.9, "kinetic_energy_and_motion": "O 93%; bends PO₄ groups"}, {"frequency_cm-1": 471, "symmetry": "Au", "allowed_in": "neither Raman nor infrared", "gruneisen_parameter": 1.09, "slope_cm-1_per_GPa": 5.4, "kinetic_energy_and_motion": "O 97%; bends PO₄ groups"}, {"frequency_cm-1": 479, "symmetry": "B3g", "allowed_in": "Raman", "gruneisen_parameter": 1.17, "slope_cm-1_per_GPa": 5.9, "kinetic_energy_and_motion": "O 98%"}, {"frequency_cm-1": 482, "symmetry": "B1g", "allowed_in": "Raman", "gruneisen_parameter": 1.28, "slope_cm-1_per_GPa": 6.5, "kinetic_energy_and_motion": "O 97%"}, {"frequency_cm-1": 483, "symmetry": "B2u", "allowed_in": "infrared", "gruneisen_parameter": 0.94, "slope_cm-1_per_GPa": 4.8, "kinetic_energy_and_motion": "O 98%; bends PO₄ groups"}, {"frequency_cm-1": 485, "symmetry": "B3g", "allowed_in": "Raman", "gruneisen_parameter": 1.07, "slope_cm-1_per_GPa": 5.5, "kinetic_energy_and_motion": "O 95%; bends PO₄ groups"}, {"frequency_cm-1": 501, "symmetry": "B3u", "allowed_in": "infrared", "gruneisen_parameter": 0.57, "slope_cm-1_per_GPa": 3.0, "kinetic_energy_and_motion": "O 80%"}, {"frequency_cm-1": 529, "symmetry": "Ag", "allowed_in": "Raman", "gruneisen_parameter": 0.68, "slope_cm-1_per_GPa": 3.8, "kinetic_energy_and_motion": "O 80%"}, {"frequency_cm-1": 546, "symmetry": "B2u", "allowed_in": "infrared", "gruneisen_parameter": 0.34, "slope_cm-1_per_GPa": 1.9, "kinetic_energy_and_motion": "O 64%, P 30%; bends PO₄ groups"}, {"frequency_cm-1": 550, "symmetry": "B3g", "allowed_in": "Raman", "gruneisen_parameter": 0.38, "slope_cm-1_per_GPa": 2.2, "kinetic_energy_and_motion": "O 63%, P 30%; bends PO₄ groups"}, {"frequency_cm-1": 555, "symmetry": "Au", "allowed_in": "neither Raman nor infrared", "gruneisen_parameter": 0.27, "slope_cm-1_per_GPa": 1.6, "kinetic_energy_and_motion": "O 68%, P 27%; bends PO₄ groups"}, {"frequency_cm-1": 558, "symmetry": "B1u", "allowed_in": "infrared", "gruneisen_parameter": 0.42, "slope_cm-1_per_GPa": 2.5, "kinetic_energy_and_motion": "O 62%, P 29%; bends PO₄ groups"}, {"frequency_cm-1": 559, "symmetry": "B1g", "allowed_in": "Raman", "gruneisen_parameter": 0.32, "slope_cm-1_per_GPa": 1.9, "kinetic_energy_and_motion": "O 67%, P 26%; bends PO₄ groups"}, {"frequency_cm-1": 565, "symmetry": "B2g", "allowed_in": "Raman", "gruneisen_parameter": 0.26, "slope_cm-1_per_GPa": 1.6, "kinetic_energy_and_motion": "O 78%, P 22%; bends PO₄ groups"}, {"frequency_cm-1": 574, "symmetry": "B3u", "allowed_in": "infrared", "gruneisen_parameter": 0.55, "slope_cm-1_per_GPa": 3.3, "kinetic_energy_and_motion": "O 73%, P 20%; bends PO₄ groups"}, {"frequency_cm-1": 580, "symmetry": "B2g", "allowed_in": "Raman", "gruneisen_parameter": 1.04, "slope_cm-1_per_GPa": 6.4, "kinetic_energy_and_motion": "O 79%, Mg 21%; stretches Mg–O"}, {"frequency_cm-1": 589, "symmetry": "Ag", "allowed_in": "Raman", "gruneisen_parameter": 1.21, "slope_cm-1_per_GPa": 7.5, "kinetic_energy_and_motion": "O 91%; stretches Mg–O"}, {"frequency_cm-1": 590, "symmetry": "B1u", "allowed_in": "infrared", "gruneisen_parameter": 1.01, "slope_cm-1_per_GPa": 6.3, "kinetic_energy_and_motion": "O 77%, Mg 19%; stretches Mg–O"}, {"frequency_cm-1": 591, "symmetry": "B2g", "allowed_in": "Raman", "gruneisen_parameter": 1.31, "slope_cm-1_per_GPa": 8.2, "kinetic_energy_and_motion": "O 94%; stretches Mg–O"}, {"frequency_cm-1": 596, "symmetry": "Ag", "allowed_in": "Raman", "gruneisen_parameter": 0.75, "slope_cm-1_per_GPa": 4.7, "kinetic_energy_and_motion": "O 76%; stretches Mg–O"}, {"frequency_cm-1": 620, "symmetry": "Ag", "allowed_in": "Raman", "gruneisen_parameter": 0.39, "slope_cm-1_per_GPa": 2.6, "kinetic_energy_and_motion": "O 70%, P 27%; bends PO₄ groups"}, {"frequency_cm-1": 624, "symmetry": "B3u", "allowed_in": "infrared", "gruneisen_parameter": 0.9, "slope_cm-1_per_GPa": 6.0, "kinetic_energy_and_motion": "O 95%; stretches Mg–O"}, {"frequency_cm-1": 625, "symmetry": "B1u", "allowed_in": "infrared", "gruneisen_parameter": 0.77, "slope_cm-1_per_GPa": 5.1, "kinetic_energy_and_motion": "O 98%"}, {"frequency_cm-1": 630, "symmetry": "B1u", "allowed_in": "infrared", "gruneisen_parameter": 0.41, "slope_cm-1_per_GPa": 2.7, "kinetic_energy_and_motion": "O 70%, P 26%; bends PO₄ groups"}, {"frequency_cm-1": 645, "symmetry": "B3u", "allowed_in": "infrared", "gruneisen_parameter": 0.5, "slope_cm-1_per_GPa": 3.4, "kinetic_energy_and_motion": "O 75%, P 18%; bends PO₄ groups"}, {"frequency_cm-1": 646, "symmetry": "B2g", "allowed_in": "Raman", "gruneisen_parameter": 0.47, "slope_cm-1_per_GPa": 3.2, "kinetic_energy_and_motion": "O 72%, P 19%; bends PO₄ groups"}, {"frequency_cm-1": 964, "symmetry": "Au", "allowed_in": "neither Raman nor infrared", "gruneisen_parameter": 0.73, "slope_cm-1_per_GPa": 7.4, "kinetic_energy_and_motion": "O 56%, P 43%; stretches P–O antisymmetrically"}, {"frequency_cm-1": 964, "symmetry": "B2u", "allowed_in": "infrared", "gruneisen_parameter": 0.73, "slope_cm-1_per_GPa": 7.4, "kinetic_energy_and_motion": "O 56%, P 44%; stretches P–O antisymmetrically"}, {"frequency_cm-1": 972, "symmetry": "B3u", "allowed_in": "infrared", "gruneisen_parameter": 0.63, "slope_cm-1_per_GPa": 6.5, "kinetic_energy_and_motion": "O 91%; stretches P–O"}, {"frequency_cm-1": 975, "symmetry": "B1u", "allowed_in": "infrared", "gruneisen_parameter": 0.62, "slope_cm-1_per_GPa": 6.3, "kinetic_energy_and_motion": "O 90%; stretches P–O"}, {"frequency_cm-1": 981, "symmetry": "B2g", "allowed_in": "Raman", "gruneisen_parameter": 0.6, "slope_cm-1_per_GPa": 6.2, "kinetic_energy_and_motion": "O 95%; stretches P–O"}, {"frequency_cm-1": 982, "symmetry": "Ag", "allowed_in": "Raman", "gruneisen_parameter": 0.6, "slope_cm-1_per_GPa": 6.2, "kinetic_energy_and_motion": "O 93%; stretches P–O"}, {"frequency_cm-1": 988, "symmetry": "B1g", "allowed_in": "Raman", "gruneisen_parameter": 0.77, "slope_cm-1_per_GPa": 8.1, "kinetic_energy_and_motion": "O 57%, P 43%; stretches P–O antisymmetrically"}, {"frequency_cm-1": 988, "symmetry": "B3g", "allowed_in": "Raman", "gruneisen_parameter": 0.77, "slope_cm-1_per_GPa": 8.1, "kinetic_energy_and_motion": "O 56%, P 43%; stretches P–O antisymmetrically"}, {"frequency_cm-1": 1061, "symmetry": "B1u", "allowed_in": "infrared", "gruneisen_parameter": 0.25, "slope_cm-1_per_GPa": 2.9, "kinetic_energy_and_motion": "O 68%, P 31%; stretches P–O antisymmetrically"}, {"frequency_cm-1": 1072, "symmetry": "Ag", "allowed_in": "Raman", "gruneisen_parameter": 0.26, "slope_cm-1_per_GPa": 2.9, "kinetic_energy_and_motion": "O 65%, P 35%; stretches P–O antisymmetrically"}, {"frequency_cm-1": 1083, "symmetry": "B3u", "allowed_in": "infrared", "gruneisen_parameter": 0.25, "slope_cm-1_per_GPa": 2.8, "kinetic_energy_and_motion": "O 69%, P 30%; stretches P–O antisymmetrically"}, {"frequency_cm-1": 1097, "symmetry": "B1u", "allowed_in": "infrared", "gruneisen_parameter": 0.42, "slope_cm-1_per_GPa": 4.9, "kinetic_energy_and_motion": "O 63%, P 37%; stretches P–O antisymmetrically"}, {"frequency_cm-1": 1098, "symmetry": "Ag", "allowed_in": "Raman", "gruneisen_parameter": 0.46, "slope_cm-1_per_GPa": 5.3, "kinetic_energy_and_motion": "O 63%, P 37%; stretches P–O antisymmetrically"}, {"frequency_cm-1": 1118, "symmetry": "B2g", "allowed_in": "Raman", "gruneisen_parameter": 0.21, "slope_cm-1_per_GPa": 2.5, "kinetic_energy_and_motion": "O 61%, P 38%; stretches P–O antisymmetrically"}, {"frequency_cm-1": 1132, "symmetry": "B3u", "allowed_in": "infrared", "gruneisen_parameter": 0.36, "slope_cm-1_per_GPa": 4.3, "kinetic_energy_and_motion": "O 60%, P 40%; stretches P–O antisymmetrically"}, {"frequency_cm-1": 1148, "symmetry": "B2g", "allowed_in": "Raman", "gruneisen_parameter": 0.42, "slope_cm-1_per_GPa": 5.1, "kinetic_energy_and_motion": "O 63%, P 37%; stretches P–O antisymmetrically"}], "bulk_modulus_GPa": 95, "percent_change_of_axes_for_1_percent_of_volume": {"a": 0.54, "b": 0.2, "c": 0.26}}, "ground_state": {"method": "r²SCAN", "program": "dft", "energy_above_hull_meV_per_atom": 0, "magnetic_order": "none"}, "notes_on_the_results": {"notes": ["A separate calculation of its harmonic spectrum, by frozen waves, found no imaginary mode at its own wavevectors.", "The remaining notes are on the crystal's structure and ground state.", "The ground state's band edges weren't searched for again with spin–orbit coupling, so its gap with that may be too wide.", "Without spin–orbit coupling, a wide gap in r²SCAN of an oxide of Bi is typically within about 10% of the measured edge of absorption."]}, "run_times": {"this_property": ["r²SCAN relaxation in a fixed cell, 6 runs (40 atoms, 96 k-points): from 39 s (4 steps) to 66 s (5 steps) on 16 vCPUs (AMD EPYC), summing to 4.9 min.", "r²SCAN DFPT Γ-point phonons with their ground state, 3 runs (40 atoms, 24 k-points): 84 s to 3.4 min each on 16 vCPUs, summing to 7.3 min.", "Together these used 3.2 vCPU-hours."]}}